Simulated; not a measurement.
{"formula": "Na4HF3", "space_group": "Pm-3m", "property": "band gap", "method": {"name": "HSE06, without phonons or spin–orbit coupling, but for the values that name the coupling", "program": "dft"}, "structure": {"cell": {"a": 4.631}, "sites": [["Na", "1a", 0, 0, 0], ["Na", "3c", 0, 0.5, 0.5], ["H", "1b", 0.5, 0.5, 0.5], ["F", "3d", 0.5, 0, 0]], "relaxed_in": "r²SCAN", "starting_structure": "a calculated one from the Alexandria database"}, "values": {"band_gap_eV": 6.8, "gap_type": "indirect", "valence_top_at": "M", "conduction_bottom_at": "X", "least_direct_gap_eV": 6.98, "least_direct_gap_at": "X", "band_gap_with_spin_orbit_eV": 6.8}, "ground_state": {"method": "r²SCAN", "program": "dft", "energy_above_hull_meV_per_atom": 5, "band_gap_eV": 6.02, "magnetic_order": "none"}, "notes_on_the_results": {"notes": ["Spin–orbit coupling doesn't change the gap in r²SCAN on this structure, and so is taken not to change HSE06's."], "on_the_method": {"known_error": "In our tests on 19 halides to which it gave over 6 eV, HSE06 was 2 eV narrower than the measured gap on average."}}, "run_times": {"this_property": ["HSE06 single point with band energies (8 atoms, 54 k-points, bands at 2 k-points): 5 s on 16 vCPUs (Intel Xeon).", "r²SCAN+SOC single point with band energies (8 atoms, 5×5×5 k-mesh, with a search for the band edges over many further k-points): 5 s on 16 vCPUs (Intel Xeon).", "Together these used 2.7 vCPU-minutes.", "Of these, the runs added for a study of the band edges with spin–orbit coupling (methods run: r²SCAN+SOC) used 80 vCPU-seconds.", "A calculation may also rest on runs that weren't added for it."]}}